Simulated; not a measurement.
{"formula": "TbErAc2O6", "space_group": "P2_1/c", "property": "relaxed structure and formation energy", "method": {"name": "r²SCAN", "program": "Our DFT code, and our DFT code for spin–orbit coupling", "known_error": "On compounds of trivalent lanthanides with 4f in the core in our tests, it missed measured volumes by 1.5% and five formation enthalpies by 0.1 eV per atom on average."}, "notes": ["A learned potential took the relaxation's first steps, and DFT finished it. No distortion of lower symmetry was looked for, except any that an order of spins or orbitals brings, so the crystal may be unstable against one.", "The values with spin–orbit coupling rest on a further run, with no atom moved. All the others leave it out.", "The hull is built from a list of measured and predicted phases of these elements, in the same method. Most of those were relaxed by a learned potential and then loosely by DFT, which in a few left the potential's cell as it was.", "A label such as O1 counts that element's sites, in the structure's order.", "Our list of phases has no other structure of this formula, so none was compared.", "Tb and Er are calculated as trivalent, with their 4f electrons held in the core, so those moments and levels are left out. Their PAW files are pslibrary's, regenerated with an added f projector that was set by agreement with VASP.", "Actinium has no stable isotope, so this crystal is radioactive.", "The gap in r²SCAN is usually too narrow, unless a real 4f level lies inside it."], "values": {"formation_energy_eV_per_atom": -3.77, "energy_above_hull_meV_per_atom": 0, "band_gap_eV": 4.96, "gap_is_direct": false, "least_direct_gap_eV": 5.06, "density_g_per_cm3": 9.15, "volume_Å3_per_atom": 15.91, "magnetic_order_without_4f_moments": "none", "formation_energy_with_spin_orbit_eV_per_atom": -3.769, "band_gap_with_spin_orbit_eV": 4.94, "least_direct_gap_with_spin_orbit_eV": 4.99, "dimensions_of_bonding": 3, "is_polar": false, "nearest_neighbours_Å": {"Er–O": 2.23, "Tb–O": 2.27, "Ac–O": 2.47}, "neighbours": {"Tb": "6 O (2 at 2.27, 2 at 2.28 and 2 at 2.29 Å) [TbO₆ octahedron]", "Er": "6 O (2 at 2.23, 2 at 2.24 and 2 at 2.25 Å) [ErO₆ octahedron]", "Ac": "8 O at 2.47 to 3.11 Å [2 more O at 3.64 to 3.73 Å]", "O1": "1 Er at 2.25 Å, 1 Tb at 2.29 Å and 2 Ac at 2.47 and 2.62 Å", "O2": "1 Er at 2.23 Å, 1 Tb at 2.28 Å and 3 Ac (1 at 2.49, 1 at 2.84 and 1 at 3.10 Å)", "O3": "1 Er at 2.24 Å, 1 Tb at 2.27 Å and 3 Ac (1 at 2.49, 1 at 2.84 and 1 at 3.11 Å)"}, "shortest_distances_of_other_pairs_Å": {"Tb–Ac": 3.52, "Er–Ac": 3.53}, "lowest_mixture_of_other_formulas": [{"formula": "ErAcO3", "space_group": "Pnma", "share_of_atoms": 0.5, "formation_energy_eV_per_atom": -3.808, "structure_is_from": "our own calculations"}, {"formula": "Ac2O3", "space_group": "P-3m1", "share_of_atoms": 0.25, "formation_energy_eV_per_atom": -3.6, "structure_is_from": "the Materials Project"}, {"formula": "Tb2O3", "space_group": "Ia-3", "share_of_atoms": 0.25, "formation_energy_eV_per_atom": -3.864, "structure_is_from": "the Materials Project"}], "energy_above_that_mixture_meV_per_atom": 0}, "structure": {"cell": {"a": 6.004, "b": 6.165, "c": 10.479, "beta": 124.89}, "sites": [["Tb", "2a", 0, 0, 0], ["Er", "2d", 0.5, 0, 0.5], ["Ac", "4e", 0.2633, 0.047, 0.7499], ["O", "4e", 0.1399, 0.0461, 0.2525], ["O", "4e", 0.2616, 0.698, 0.0601], ["O", "4e", 0.3644, 0.2022, 0.061]], "relaxed_in": "r²SCAN", "before_relaxation": {"source": "a calculated one from the Alexandria database", "space_group": "P2_1/c", "cell": {"a": 6.031, "b": 6.201, "c": 10.548, "beta": 124.8}, "sites": [["Tb", "2a", 0, 0, 0], ["Er", "2d", 0.5, 0, 0.5], ["Ac", "4e", 0.2642, 0.0472, 0.7499], ["O", "4e", 0.1362, 0.0497, 0.2522], ["O", "4e", 0.2631, 0.698, 0.0622], ["O", "4e", 0.3664, 0.2016, 0.063]]}}, "notes_on_the_results": {"notes": ["The earlier builds can't add it with PAW files that hold 4f electrons in the core. The two runs' gaps are 4.91 eV with the coupling and 4.94 eV without it, and the gap that is given adds that change to the ground state's own.", "Through its 6 O, Tb shares faces with 2 Ac, edges with 4 Ac, and corners with 6 Er and 2 Ac. Through its 6 O, Er shares faces with 2 Ac, edges with 4 Ac, and corners with 6 Tb and 2 Ac. Through its 8 O, Ac shares faces with 1 Tb and 1 Er, edges with 2 Tb, 2 Er and 4 Ac, and corners with 1 Tb, 1 Er and 6 Ac.", "The formation energy is relative to hcp Tb (with weak ferromagnetic 5d moments in r²SCAN; another order or stacking of that metal may lie slightly lower), hcp Er (with weak ferromagnetic 5d moments in r²SCAN; another order or stacking of that metal may lie slightly lower), fcc Ac and O₂ molecules.", "Formation energies here have false steps from one lanthanide to the next. In our tests against measurement, and relative to La₂O₃, the sesquioxides in plain r²SCAN are bound too weakly by 0.4 eV for each Pr, 0.25 for Nd and 0.1 for Sm, and too strongly for Tb to Tm. The steps are smaller in alloys. The energy above the hull mostly cancels these steps. These calculations overstate the lanthanides' contraction. In our r²SCAN tests against measured cells, insulators' volumes were typically 2% too large with Pr or Nd and 1 to 2% too small with Dy to Tm, against 0.5% too large with Y, La or Lu. Tb's filled 4f level can really lie above the anions' bands, and narrow the gap greatly. Tb₂O₃'s measured optical gap is 3.8 eV (quoted by Gillen et al., arXiv:1208.0503), while in our test HSE06 gave 5.1 with Tb's 4f shell frozen.", "No moments survive from a start with parallel spins.", "The band gap is indirect, from a point near k = (0.32, 0.14, −0.35) to Γ. The least direct gap lies at Γ. Here k is in the reciprocal axes of the conventional cell."]}, "run_times": {"relaxation_and_ground_state": ["The learned potential PET-OMat, first guess at the structure, which DFT may not use (20 atoms): 9 s on 4 vCPUs (AMD EPYC).", "Our DFT code, r²SCAN single point (20 atoms, 36 k-points, spin-polarised): 1.7 min on 4 vCPUs (Intel Xeon).", "Our DFT code, r²SCAN single point (20 atoms, 108 k-points): 14 s on 16 vCPUs (Intel Xeon).", "Our DFT code, r²SCAN relaxation (20 atoms, 36 k-points, 6 steps): 28 s on 16 vCPUs (Intel Xeon).", "Our DFT code, r²SCAN single point with band energies, 2 runs (20 atoms, 36 k-points): 12 s (bands at 30 k-points) and 22 s (bands at 94 k-points) on 16 vCPUs (Intel Xeon).", "Our DFT code, r²SCAN single point with band energies (20 atoms, 36 k-points, bands at 15 k-points): 44 s on 4 vCPUs (Intel Xeon).", "Our DFT code, r²SCAN single point with band energies (20 atoms, 24 k-points, bands at 15 k-points): 79 s on 4 vCPUs (Intel Xeon).", "Our DFT code, r²SCAN+SOC single point with band energies (20 atoms, 24 k-points, bands at 15 k-points, with a search for the band edges over many further k-points): 4.3 min on 4 vCPUs (Intel Xeon).", "Together these used 53 vCPU-minutes."]}}